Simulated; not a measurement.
{"material": "amorphous As₂₁Si₁₅Te₆₄", "nominal_atomic_percent": {"As": 21.0, "Si": 15.0, "Te": 64.0}, "how_its_cells_were_made": "A learned potential (a NEP) cooled 6 melts of about 100 atoms (starting temperature 1200 K) at 0.7 K/ps, under 0.3 GPa, and another, PET-MAD, annealed them. VASP, in r²SCAN+rVV10 without spin, then relaxed each glass's atoms and volume at 0 K. The melts were cooled under a load, which was chosen to bring six trial glasses near their measured densities. So fast a quench leaves more disorder than a real glass has, and the composition may really crystallise or unmix.", "cell": "Number 5 of 5. One cell's values scatter about the glass's.", "atoms_in_the_cell": {"As": 22, "Si": 15, "Te": 66}, "structure": {"method": "A learned potential's quench, last relaxed in r²SCAN+rVV10 by our DFT code.", "cubic_cell_side_angstrom": 15.245, "positions_angstrom": {"As": [[8.91, 5.09, 8.13], [12.46, 7.31, 0.85], [1.97, 7.43, 3.38], [2.9, 7.17, 11.12], [0.2, 13.65, 13.82], [3.97, 12.1, 14.03], [5.97, 7.16, 9.35], [10.46, 5.37, 6.23], [11.52, 1.89, 3.73], [9.68, 12.23, 14.98], [12.38, 13.71, 11.66], [7.36, 13.2, 9.67], [3.39, 5.49, 7.79], [2.34, 5.92, 14.86], [10.76, 1.9, 7.77], [4.65, 9.74, 13.61], [1.7, 9.91, 3.53], [11.2, 5.2, 1.15], [15.06, 9.83, 5.12], [13.38, 9.96, 3.26], [10.76, 4.88, 13.96], [1.7, 5.56, 9.63]], "Si": [[0.74, 7.41, 8.46], [9.96, 1.52, 5.59], [12.04, 3.74, 6.98], [5.57, 13.83, 6.89], [7.03, 4.6, 2.14], [0.47, 14.73, 11.66], [13.18, 12.79, 13.7], [11.04, 2.53, 14.06], [11.81, 14.06, 5.84], [6.56, 11.3, 1.44], [12.36, 6.6, 9.02], [10.38, 12.44, 11.56], [14.55, 3.88, 14.39], [9.26, 6.58, 1.28], [5.96, 4.97, 10.33]], "Te": [[13.34, 3.41, 4.85], [13.46, 11.74, 10.27], [11.02, 9.98, 11.88], [2.03, 13.4, 4.31], [4.13, 11.94, 1.45], [7.38, 5.61, 15.11], [11.71, 7.56, 6.83], [4.77, 3.45, 8.72], [7.33, 6.94, 7.18], [3.41, 9.87, 6.09], [0.31, 6.71, 6.09], [9.95, 12.96, 9.15], [1.09, 7.37, 13.05], [1.5, 11.4, 13.42], [0.2, 13.49, 9.49], [7.89, 3.56, 11.34], [5.47, 10.33, 11.17], [10.16, 6.22, 10.27], [1.11, 3.12, 12.75], [4.56, 0.72, 0.9], [13.1, 5.41, 12.97], [3.53, 7.63, 1.21], [13.02, 10.23, 13.85], [8.46, 13.28, 12.88], [7.05, 9.77, 14.74], [13.56, 4.39, 8.85], [0.32, 5.14, 1.11], [5.67, 13.92, 4.43], [9.45, 10.92, 6.82], [12.92, 14.87, 3.76], [9.49, 10.51, 4.01], [12.89, 7.37, 3.41], [10.73, 1.45, 11.9], [3.99, 13.34, 10.44], [10.21, 8.81, 0.65], [12.16, 11.58, 6.21], [9.35, 14.33, 5.45], [8.05, 13.36, 1.42], [15.17, 12.42, 5.79], [4.64, 5.65, 12.42], [2.23, 9.47, 8.62], [13.21, 2.0, 0.14], [14.41, 1.64, 11.45], [8.16, 6.38, 3.54], [5.39, 1.8, 3.97], [14.03, 8.25, 9.92], [2.85, 0.35, 11.53], [12.77, 0.2, 7.77], [7.59, 8.55, 10.88], [6.0, 1.72, 12.12], [8.35, 2.38, 2.32], [6.93, 0.19, 8.3], [1.89, 4.11, 6.09], [11.78, 13.73, 0.35], [8.89, 1.56, 14.96], [4.71, 2.89, 14.31], [3.31, 1.56, 5.75], [15.24, 10.03, 1.39], [0.99, 13.82, 1.74], [4.64, 4.42, 2.93], [7.92, 2.98, 5.74], [3.2, 13.61, 7.79], [6.45, 11.57, 7.77], [4.14, 7.48, 4.91], [1.87, 1.16, 1.38], [6.84, 9.97, 3.6]]}}, "density": {"method": "The volume that VASP's r²SCAN+rVV10 gave after the learned potential's quench.", "known_error": "It was about 4% under the measured density in 32 chalcogenide glasses and films.", "g_per_cm3": 4.92}, "thermal_conductivity": {"method": "Calculated by the harmonic theory of Allen and Feldman, in r²SCAN+rVV10 without spin, by our plane-wave PAW DFT code. That relaxed the cell's atoms again at its volume, to 0.003 eV/Å, and found its force constants by perturbation theory, at 300 eV and Γ. They were interpolated to 4×4×4 wavevectors. The long-ranged forces of the Born charges are left out in this cell, where the filled and empty levels at that k-point, which may be a defect's, lie within 0.5 eV, and the levels there are smeared by 0.05 eV. A mode's diffusivity sums its couplings to the others by the heat flux, and we gave that sum's delta function a Gaussian's standard deviation of 0.29 meV, which is four spacings of the lower half of the modes. The modes have Bose–Einstein statistics, and the structure is frozen at every temperature. Anharmonicity, the long free paths of sound waves, any electrons' heat and a film's interfaces are left out.", "known_error": "It usually reads low, and it failed its check on changes. For about 35 chalcogenide glasses and films at room temperature, it gave a median of about 0.75 of the measured value, and 0.6 to 1.15 for eight in ten. Most bulk selenides read about 0.7, as did Ge₂Sb₂Te₅, the best-measured film, while one laboratory's films and two Te-rich glasses mostly read high. It followed the changes among bulk Ge–Ga–Se glasses, but among like tellurides it did worse than assuming none. Other temperatures are unchecked, and many such glasses soften or crystallise below 600 K.", "at_300_k_w_per_m_k": 0.113, "along_x_y_and_z_at_300_k_w_per_m_k": [0.127, 0.0998, 0.112], "by_temperature_w_per_m_k": {"100 K": 0.108, "150 K": 0.111, "200 K": 0.112, "250 K": 0.113, "300 K": 0.113, "400 K": 0.113, "500 K": 0.114, "600 K": 0.114}}, "notes_on_the_results": {"remarks": ["One melt gave no relaxation. The relaxation stalled."]}, "run_times": ["r²SCAN+rVV10 relaxation, perturbation theory and Allen–Feldman sums in our DFT code (103 atoms): 3,188 s on 16 vCPUs (AMD EPYC)."]}